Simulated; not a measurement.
{"series": "Monolayers of SnS's type, with X and Te above, Sn and Se below", "what_changes": "the element X", "about": "These values are gathered from the members' own records, and the series may have further members that aren't given here. A pair of members is compared in the methods that have both. The methods disagree on it if two put it in opposite orders, each by more than any stated margin, and it's otherwise too close to tell if one is within that margin. Signs are counted likewise. A percentage is null where the mean size is within the margin. Agreement between methods doesn't show that they're right.", "quantities": [{"quantity": "the size of the polarisation along x, in pC/m"}, {"quantity": "the barrier to uniform reversal with the lattice held, in meV per cell", "methods_and_checks": ["Plane-wave PAW DFT in VASP, for free-standing layers with static nuclei, each in its method's own structure. Any values in HSE06 or the RPA are instead single points on the r²SCAN+rVV10 structures. Each layer's type of structure is assumed, and it may never have been made in that form. The layer has two puckered planes, in a rectangular cell of 4 atoms. Its polar shift is the metals' along x (armchair), against the chalcogens that they face across the layer. The barrier is the top of the path over the polar form, with that form's lattice held. A free lattice could instead turn its polar axis by way of the form with the shift along the diagonal, which lies far lower. Polarisations, energies and gaps weren't checked against measurements. r²SCAN+rVV10's polar displacements are 21% off those measured in bulk crystals."], "members": [{"member": "SnGeSeTe (Ge and Te above, Sn and Se below)", "note": "In PBEsol its energies are single points with 20×20 k-points, which is finer than in most cases. Its own record lists a doubt.", "r²SCAN+rVV10": 85.46, "r²SCAN": 142.23, "HSE06": 83.2}, {"member": "SnSiSeTe (Si and Te above, Sn and Se below)", "note": "In r²SCAN+rVV10, r²SCAN, PBEsol and LDA another form lies lower. In PBEsol and LDA its energies are single points with 20×20 k-points, which is finer than in most cases. Its own record lists a doubt.", "r²SCAN+rVV10": 128.49, "r²SCAN": 228.89, "PBEsol": 8.78, "LDA": 6.89, "HSE06": 137.74}]}, {"quantity": "the energy with no polar shift over the polar form's, on that form's lattice, in meV per cell"}, {"quantity": "the polar shift along x, in Å"}, {"quantity": "the gap, in eV", "methods_and_checks": ["Plane-wave PAW DFT in VASP, for free-standing layers with static nuclei, each in its method's own structure. Any values in HSE06 or the RPA are instead single points on the r²SCAN+rVV10 structures. Each layer's type of structure is assumed, and it may never have been made in that form. The layer has two puckered planes, in a rectangular cell of 4 atoms. Its polar shift is the metals' along x (armchair), against the chalcogens that they face across the layer. The barrier is the top of the path over the polar form, with that form's lattice held. A free lattice could instead turn its polar axis by way of the form with the shift along the diagonal, which lies far lower. Polarisations, energies and gaps weren't checked against measurements. r²SCAN+rVV10's polar displacements are 21% off those measured in bulk crystals."], "members": [{"member": "SnGeSeTe (Ge and Te above, Sn and Se below)", "note": "In PBEsol its energies are single points with 20×20 k-points, which is finer than in most cases. Its own record lists a doubt.", "r²SCAN+rVV10": 0.989, "r²SCAN": 1.108, "PBEsol": 0.551, "PBEsol with spin–orbit coupling": 0.486, "HSE06": 1.205}, {"member": "SnSiSeTe (Si and Te above, Sn and Se below)", "note": "In r²SCAN+rVV10, r²SCAN, PBEsol and LDA another form lies lower. In PBEsol and LDA its energies are single points with 20×20 k-points, which is finer than in most cases. Its own record lists a doubt.", "r²SCAN+rVV10": 0.583, "r²SCAN": 0.679, "PBEsol": 0.311, "PBEsol with spin–orbit coupling": 0.234, "LDA": 0.268, "HSE06": 0.795}], "agreement": {"margin": 0.02, "all methods": {"on_each_member's_sign": {"agree": 2, "disagree": 0}, "on_each_pair's_order": {"agree": 1, "disagree": 0}}, "r²SCAN against r²SCAN+rVV10": {"on_each_member's_sign": {"agree": 2, "disagree": 0}, "on_each_pair's_order": {"agree": 1, "disagree": 0}, "mean_difference": 0.108, "mean_absolute_difference_as_percent_of_the_mean_size": 13.7, "mean_absolute_difference_in_changes_between_members_as_percent_of_their_mean_size": 5.7}, "PBEsol against r²SCAN+rVV10": {"on_each_member's_sign": {"agree": 2, "disagree": 0}, "on_each_pair's_order": {"agree": 1, "disagree": 0}, "mean_difference": -0.355, "mean_absolute_difference_as_percent_of_the_mean_size": 45.2, "mean_absolute_difference_in_changes_between_members_as_percent_of_their_mean_size": 40.9}, "PBEsol with spin–orbit coupling against r²SCAN+rVV10": {"on_each_member's_sign": {"agree": 2, "disagree": 0}, "on_each_pair's_order": {"agree": 1, "disagree": 0}, "mean_difference": -0.426, "mean_absolute_difference_as_percent_of_the_mean_size": 54.2, "mean_absolute_difference_in_changes_between_members_as_percent_of_their_mean_size": 37.9}, "HSE06 against r²SCAN+rVV10": {"on_each_member's_sign": {"agree": 2, "disagree": 0}, "on_each_pair's_order": {"agree": 1, "disagree": 0}, "mean_difference": 0.214, "mean_absolute_difference_as_percent_of_the_mean_size": 27.2, "mean_absolute_difference_in_changes_between_members_as_percent_of_their_mean_size": 1.0}}}]}